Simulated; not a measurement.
{"series": "Loss of Me from HfMeZ3 as a radical, in the gas", "what_changes": "the ligand Z, which stays", "about": "These values are gathered from the members' own records, and the series may have further members that aren't given here. A pair of members is compared in the methods that have both. The methods disagree on it if two put it in opposite orders, each by more than any stated margin, and it's otherwise too close to tell if one is within that margin. Signs are counted likewise. A percentage is null where the mean size is within the margin. Agreement between methods doesn't show that they're right.", "quantities": [{"quantity": "the reaction's enthalpy at 298 K, in kJ/mol", "methods_and_checks": ["Single points, in Gaussian bases, on PBE0-D3(BJ) structures, with shared vibrational and spin–orbit terms. CCSD(T) is in a triple-zeta basis, with MP2's correction to quadruple zeta. A member may never have been made. The check that follows covers only the members that are marked as within it. On 30 measured transition metals' bond enthalpies (nearly all to F, Cl or methyl, and none of them to Zr or Hf), ωB97M-V is off by a mean of 18 kJ/mol (4.8%), and passes the marks that were set beforehand."], "members": [{"member": "HfMe4 (Z = Me)", "ωB97M-V": 344.6, "PBE0-D3(BJ)": 330.2, "r²SCAN-D4": 318.8, "ωB97M(2)": 342.3, "CCSD(T)": 338.5}, {"member": "HfMeCl3 (Z = Cl)", "ωB97M-V": 326.6, "PBE0-D3(BJ)": 317.9, "r²SCAN-D4": 307.0, "ωB97M(2)": 327.0, "CCSD(T)": 321.0}, {"member": "HfMe(OMe)3 (Z = OMe, methoxo)", "ωB97M-V": 327.6, "PBE0-D3(BJ)": 312.5, "r²SCAN-D4": 299.0, "ωB97M(2)": 323.8, "CCSD(T)": 319.0}], "agreement": {"margin": 4.0, "all methods": {"on_each_member's_sign": {"agree": 3, "disagree": 0}, "on_each_pair's_order": {"agree": 2, "disagree": 0, "too_close_to_tell": 1}}, "PBE0-D3(BJ) against ωB97M-V": {"on_each_member's_sign": {"agree": 3, "disagree": 0}, "on_each_pair's_order": {"agree": 2, "disagree": 0, "too_close_to_tell": 1}, "mean_difference": -12.7, "mean_absolute_difference_as_percent_of_the_mean_size": 3.8, "mean_absolute_difference_in_changes_between_members_as_percent_of_their_mean_size": 35.6}, "r²SCAN-D4 against ωB97M-V": {"on_each_member's_sign": {"agree": 3, "disagree": 0}, "on_each_pair's_order": {"agree": 2, "disagree": 0, "too_close_to_tell": 1}, "mean_difference": -24.7, "mean_absolute_difference_as_percent_of_the_mean_size": 7.4, "mean_absolute_difference_in_changes_between_members_as_percent_of_their_mean_size": 50.0}, "ωB97M(2) against ωB97M-V": {"on_each_member's_sign": {"agree": 3, "disagree": 0}, "on_each_pair's_order": {"agree": 2, "disagree": 0, "too_close_to_tell": 1}, "mean_difference": -1.9, "mean_absolute_difference_as_percent_of_the_mean_size": 0.7, "mean_absolute_difference_in_changes_between_members_as_percent_of_their_mean_size": 23.3}, "CCSD(T) against ωB97M-V": {"on_each_member's_sign": {"agree": 3, "disagree": 0}, "on_each_pair's_order": {"agree": 2, "disagree": 0, "too_close_to_tell": 1}, "mean_difference": -6.77, "mean_absolute_difference_as_percent_of_the_mean_size": 2.0, "mean_absolute_difference_in_changes_between_members_as_percent_of_their_mean_size": 16.7}}}, {"quantity": "the length of the bond that breaks, in Å", "methods_and_checks": ["Relaxed in PBE0-D3(BJ), in the DFT code. On 33 measured gas-phase bond lengths, PBE0-D3(BJ) is off by a mean of 0.009 Å (0.5%), and passes the marks that were set beforehand."], "members": [{"member": "HfMe4 (Z = Me)", "PBE0-D3(BJ)": 2.199}, {"member": "HfMeCl3 (Z = Cl)", "PBE0-D3(BJ)": 2.162}, {"member": "HfMe(OMe)3 (Z = OMe, methoxo)", "PBE0-D3(BJ)": 2.221}]}]}